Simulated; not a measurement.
{"formula": "NiTeF2", "space_group": "P2/c", "property": "relaxed structure and formation energy", "method": {"name": "r²SCAN+rVV10", "program": "dft", "known_error": "On layered crystals in our tests, it missed measured formation enthalpies by 0.08 eV per atom and volumes by 1.9% on average; but in 131 F-rich crystals, r²SCAN+rVV10, mostly without a U, made every volume smaller than the measured one, by 6% on average. Its competing phases and elements may have used any of our builds. Put on one zero, their energies agreed within 0.13 meV per atom in nine of ten, but about one magnetic run in fifty ended in another state."}, "notes": ["A learned potential took the relaxation's first steps, and DFT finished it. No distortion of lower symmetry was looked for, except any that an order of spins or orbitals brings, so the crystal may be unstable against one.", "The values with spin–orbit coupling rest on a further run, with no atom moved and the spins started along c. All the others leave it out.", "The hull is built from a list of measured and predicted phases of these elements, in the same method. Most of those were relaxed by a learned potential and then loosely by DFT, which in a few left the potential's cell as it was.", "In our tests the cohesive energies of 22 transition metals missed by 0.4 eV per atom on average, and a compound carries its elements' errors in proportion.", "The states at the Fermi level are averaged over about 0.1 eV.", "Our list of phases has no other structure of this formula, so none was compared.", "Without a U, r²SCAN+rVV10 can turn an insulating oxide or halide with moments into a metal.", "r²SCAN+rVV10 can give a metal moments that are too large, or that the real one lacks, and can choose the wrong order."], "caution": "Some of these results are doubtful; see the notes after them.", "values": {"formation_energy_eV_per_atom": -1.538, "energy_above_hull_meV_per_atom": 169, "cohesive_energy_eV_per_atom": 3.83, "band_gap_eV": 0.0, "states_at_fermi_level_per_eV_per_atom": 0.15, "unenhanced_sommerfeld_coefficient_mJ_per_K2_per_mol_of_atoms": 0.35, "density_g_per_cm3": 5.29, "volume_Å3_per_atom": 17.61, "magnetic_order": "ferromagnetic", "kind_of_order_is_decided_in_this_method": false, "net_moment_μB_per_formula_unit": 2.0, "formation_energy_with_spin_orbit_eV_per_atom": -1.54, "band_gap_with_spin_orbit_eV": 0.0, "states_at_fermi_level_with_spin_orbit_per_eV_per_atom": 0.16, "dimensions_of_bonding": 2, "is_polar": false, "nearest_neighbours_Å": {"Ni–F": 2.01, "Te–Te": 2.83}, "neighbours": {"Ni": "6 F (4 at 2.01 and 2 at 2.09 Å) [NiF₆ octahedron, angles 77 to 103°]", "Te": "4 Te (2 at 2.83 and 2 at 3.01 Å)", "F": "3 Ni (2 at 2.01 and 1 at 2.09 Å)"}, "shortest_distances_of_other_pairs_Å": {"Ni–Ni": 3.01}, "lowest_mixture_of_other_formulas": [{"formula": "NiF2", "space_group": "P4_2/mnm", "share_of_atoms": 0.75, "formation_energy_eV_per_atom": -2.276, "structure_is_from": "the Materials Project"}, {"formula": "Te", "share_of_atoms": 0.25}], "energy_above_that_mixture_meV_per_atom": 169}, "structure": {"cell": {"a": 8.3, "b": 3.01, "c": 5.669, "beta": 96.09}, "sites": [["Ni", "2e", 0, 0.2485, 0.25], ["Te", "2f", 0.5, 0.0022, 0.25], ["F", "4g", 0.112, 0.2522, 0.9365]], "relaxed_in": "r²SCAN+rVV10", "before_relaxation": {"source": "a calculated one from the Alexandria database", "space_group": "R-3m", "cell": {"a": 3.131, "c": 27.898}, "sites": [["Ni", "3a", 0, 0, 0], ["Te", "3b", 0, 0, 0.5], ["F", "6c", 0, 0, 0.3678]]}}, "notes_on_the_results": {"notes": ["The crystal's relaxation began in space group R-3m with 4 atoms in the primitive cell, and didn't keep that symmetry.", "Through its 6 F, Ni shares edges with 6 Ni. That count leaves out Te.", "The strongest bonds, judged by their lengths, form layers, and the shortest contact between those is Te–F at 3.58 Å.", "The formation energy is relative to ferromagnetic fcc Ni, trigonal Te and F₂ molecules.", "The magnetic order is undecided, since the lowest states are too close to rank with confidence."]}, "run_times": {"relaxation_and_ground_state": ["The learned potential PET-OMat, first guess at the structure, which DFT may not use (4 atoms): 10 s on 4 vCPUs (Intel Xeon).", "r²SCAN+rVV10 single point, 6 runs: from 5 s (4 atoms, 128 k-points, spin-polarised) to 14 s (8 atoms, 256 k-points, spin-polarised, light settings) on 4 vCPUs, summing to 55 s.", "r²SCAN+rVV10 single point, 17 runs (spin-polarised): from 7 s (4 atoms, 396 k-points, light settings) to 36 s (8 atoms, 630 k-points) on 16 vCPUs, summing to 4.7 min.", "r²SCAN+rVV10 relaxation, 12 runs (spin-polarised): from 8 s (4 atoms, 675 k-points, 7 steps) to 4.2 min (4 atoms, 3,456 k-points, 6 steps) on 16 vCPUs, summing to 15 min.", "r²SCAN+rVV10 single point with band energies (8 atoms, 630 k-points, bands at 438 k-points, spin-polarised): 27 s on 16 vCPUs (AMD EPYC).", "r²SCAN+rVV10 single point with density of states (8 atoms, 150 k-points, 1,200-point k-mesh for the density of states, spin-polarised): 16 s on 16 vCPUs (Intel Xeon).", "r²SCAN+rVV10+SOC single point with density of states (8 atoms, 150 k-points, 1,200-point k-mesh for the density of states): 53 s on 16 vCPUs (Intel Xeon).", "Together these used 5.9 vCPU-hours."]}}